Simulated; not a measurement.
{"formula": "Mn3C2", "space_group": "R-3c", "property": "electric field gradients and quadrupole couplings", "method": {"name": "r²SCAN", "program": "dft", "known_error": "In our tests on 74 crystals, none a known magnet or with a U, 83 quadrupole couplings lay typically 10% from the measured ones, but small ones can be far off, and in four salts with nearly degenerate d orbitals Fe's Mössbauer splittings were mostly 1.6 to 3 times too large."}, "notes": ["The gradients are for atoms at rest. Vzz is the tensor's principal value of largest size. A coupling is the size of eQVzz/h, for the isotope's tabulated quadrupole moment Q (Stone, IAEA, INDC(NDS)-0833, 2021).", "The gradients are those of the magnetic state, whose order, uneven filling of the orbitals or slight distortion can give a site a gradient or an asymmetry that the structure's symmetry forbids. Where it makes a site's atoms differ, the largest is given. An NQR line leaves out the hyperfine field of that order, which would split it.", "The remaining notes are on the crystal's structure and ground state.", "r²SCAN can give a metal moments that are too large, or that the real one lacks, and can choose the wrong order."], "caution": "Some of these results are doubtful; see the notes after them.", "values": {"sites": {"Mn": {"Vzz_1e21_V_per_m2": -2.59, "asymmetry": 0.39, "Vzz_axis": "at 37° to its shortest bond (to C)", "isotope": "55Mn", "quadrupole_coupling_size_MHz": 20.7, "highest_NQR_line_MHz": 6.04}, "C": {"Vzz_1e21_V_per_m2": 0.66, "asymmetry": 0.0}}}, "structure": {"cell": {"a": 4.987, "c": 13.293}, "sites": [["Mn", "18e", 0.3176, 0, 0.25], ["C", "12c", 0, 0, 0.1543]], "relaxed_in": "r²SCAN", "starting_structure": "a calculated one from the Alexandria database"}, "ground_state": {"method": "r²SCAN", "program": "dft", "energy_above_hull_meV_per_atom": 61, "magnetic_order": "ferromagnetic"}, "notes_on_the_results": {"notes": ["By Löwdin's projections, Mn's d orbitals hold 5.75 electrons, and dxy + dx²−y² − (dxz + dyz)/2 − dz² is +0.07, with z along the axis of Vzz. These counts move charge from anions to cations, so they compare only between sites with like neighbours, and to about 0.03 electron. A positive imbalance makes Vzz more positive, but uneven p orbitals, which aren't counted, often outweigh it.", "At C, a coarser mesh of k-points may change the gradient by up to a quarter, or by 0.04 × 10²¹ V/m² where it is small."]}, "run_times": {"this_property": ["r²SCAN single point with electric field gradients, 2 runs (10 atoms, spin-polarised): 29 s (13×13×13 k-mesh) and 51 s (17×17×17 k-mesh) on 16 vCPUs (AMD EPYC).", "r²SCAN single point (10 atoms, 1,024 k-points, spin-polarised): 20 s on 16 vCPUs (AMD EPYC).", "Together these used 27 vCPU-minutes."]}}